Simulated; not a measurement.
{"formula": "Zr6FeZn", "space_group": "I4/mmm", "property": "Bader charges", "method": {"name": "r²SCAN, with Bader's analysis of the density", "program": "our DFT code", "known_error": "In our tests on over 100 crystals, our DFT code's and VASP's mean charges of an element differed by 0.01 e in the median, and by about 0.3 e at most, in perchlorates, where our DFT code's match a calculation with all the electrons."}, "notes": ["Sites are numbered by element in the order of the structure's list, and are given only where an element's atoms differ by 0.05 e or more.", "A Bader charge is not an oxidation state: in a salt it's usually smaller, and in an alloy it also counts how the atoms share the space.", "Our own script averages the atoms' charges, and gives any maximum of the density on a bond between two like atoms of a non-metal or metalloid to those atoms.", "Electrons between the atoms, as in an electride, count as an atom's unless the density has a maximum there.", "The remaining notes are on the crystal's structure and ground state.", "r²SCAN puts the magnetic metals Cr, Fe and Co too low in energy beside many of their compounds, so one that has been made can seem unstable, most of all where that element is among its competing phases.", "r²SCAN can give a metal moments that are too large, or that the real one lacks, and can choose the wrong order."], "structure": {"cell": {"a": 4.575, "c": 15.621}, "sites": [["Zr", "4e", 0, 0, 0.2494], ["Zr", "8g", 0, 0.5, 0.1087], ["Fe", "2a", 0, 0, 0], ["Zn", "2b", 0, 0, 0.5]], "relaxed_in": "r²SCAN", "starting_structure": "a calculated one from the Alexandria database"}, "values": {"mean_charges_e": {"Zr": 0.41, "Fe": -1.29, "Zn": -1.18}, "charges_of_unlike_sites_e": {"Zr1": 0.15, "Zr2": 0.54}, "mean_basin_volumes_Å3": {"Zr": 20.5, "Fe": 20.5, "Zn": 20.0}}, "ground_state": {"method": "r²SCAN", "program": "our DFT code", "energy_above_hull_meV_per_atom": 66, "magnetic_order": "antiferromagnetic"}, "run_times": {"this_property": ["Our DFT code, r²SCAN single point with Bader charges (16 atoms, 256 k-points, spin-polarised): 33 s on 16 vCPUs (AMD EPYC)."]}}